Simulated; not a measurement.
{"formula": "Rb2NaI3", "space_group": "Immm", "property": "electric field gradients and quadrupole couplings", "method": {"name": "r²SCAN+rVV10", "program": "dft", "known_error": "In our tests on 74 crystals, 83 quadrupole couplings of various elements lay typically 10% from the measured ones, and within 25% four times in five, though small ones can be far off."}, "notes": ["The gradients are for atoms at rest. Vzz is the tensor's principal value of largest size. A coupling is the size of eQVzz/h, for the isotope's tabulated quadrupole moment Q (Stone, IAEA, INDC(NDS)-0833, 2021). A site's number counts its element's sites in the structure's order.", "Spin–orbit coupling is left out, which can move the gradients at and beside I. In our tests it moved some heavy elements' by next to nothing, and Bi's in Bi₂Se₃ by over half.", "The remaining notes are on the crystal's structure and ground state.", "The gap of a halide in r²SCAN+rVV10 is typically 25 to 35% too narrow, by our tests.", "With spin–orbit coupling a gap in r²SCAN+rVV10 is usually too narrow, so it needn't be nearer the real one than the gap without."], "caution": "Some of these results are doubtful; see the notes after them.", "structure": {"cell": {"a": 4.866, "b": 7.101, "c": 15.023}, "sites": [["Rb", "4i", 0, 0, 0.3272], ["Na", "2a", 0, 0, 0], ["I", "2d", 0.5, 0, 0.5], ["I", "4j", 0.5, 0, 0.1453]], "relaxed_in": "r²SCAN+rVV10", "starting_structure": "a calculated one from the Alexandria database"}, "values": {"sites": {"Rb": {"Vzz_1e21_V_per_m2": 0.92, "asymmetry": 0.69, "isotope": "87Rb", "quadrupole_coupling_size_MHz": 2.96, "highest_NQR_line_MHz": 1.59}, "Na": {"Vzz_1e21_V_per_m2": 0.41, "asymmetry": 0.59, "isotope": "23Na", "quadrupole_coupling_size_MHz": 1.02, "highest_NQR_line_MHz": 0.54}, "I1": {"Vzz_1e21_V_per_m2": 6.46, "asymmetry": 0.97, "isotope": "127I", "quadrupole_coupling_size_MHz": 107, "highest_NQR_line_MHz": 28.5}, "I2": {"Vzz_1e21_V_per_m2": -4.25, "asymmetry": 0.89, "Vzz_axis": "along b (towards a neighbouring Rb)", "isotope": "127I", "quadrupole_coupling_size_MHz": 70.7, "highest_NQR_line_MHz": 19.1}}}, "ground_state": {"method": "r²SCAN+rVV10", "program": "dft", "energy_above_hull_meV_per_atom": 28, "magnetic_order": "none"}, "notes_on_the_results": {"notes": ["By Löwdin's projections, I1's p orbital along the axis of Vzz holds 1.91 electrons, and the two across it 1.92 each on average; I2's p orbital along the axis of Vzz holds 1.92 electrons, and the two across it 1.91 each on average. These counts move charge from anions to cations, so they compare only between sites with like neighbours, and to about 0.03 electron. In our tests an imbalance of under 0.2 electron followed the gradient poorly.", "Where the asymmetry is near 1, Vzz's sign and axis say little."]}, "run_times": {"this_property": ["r²SCAN+rVV10 single point with electric field gradients (6 atoms, 144 k-points): 11 s on 4 vCPUs (Intel Xeon).", "r²SCAN+rVV10 single point (6 atoms, 144 k-points): 13 s on 4 vCPUs (Intel Xeon).", "Together these used 96 vCPU-seconds."]}}